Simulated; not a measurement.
{"formula": "Sm", "space_group": "Fm-3m", "property": "surface energy and work function", "of": {"face": "(1 0 0)", "termination": "Sm, with Sm at 2.57 Å beneath it as cut"}, "method": {"name": "r²SCAN on a slab", "program": "our DFT code", "known_error": "In our r²SCAN tests, work functions were 0.2 eV too low on average and up to 0.7 (37 faces of 16 crystals), and five elements' mean surface energies within 21% of measurement; compounds' are untested."}, "notes": ["The surface stress is rough: in our test on one face of a metal, it went from 0.8 to 1.9 N/m with the mesh and the thickness.", "The cut breaks 30.4 Sm–Sm (3.63 Å) bonds per nm², for the two new faces together.", "The slab is bare and stoichiometric. A learned potential (PET-OMat) chose its cut and starting positions, from which r²SCAN relaxed it. A reconstruction may have been missed, and no other thickness was tried.", "The remaining notes are on the crystal's structure and ground state.", "Sm is calculated as trivalent, with its 4f electrons held in the core, so their moment and levels are left out. Its PAW file is pslibrary's, regenerated with an added f projector that was set by agreement with VASP."], "structure": {"cell": {"a": 5.133}, "sites": [["Sm", "4a", 0, 0, 0]], "relaxed_in": "r²SCAN", "starting_structure": "a calculated one from the Open Quantum Materials Database", "slab": {"atoms": 6, "thickness_A": 15.4, "surface_cell": {"a": 3.63, "b": 3.63, "gamma": 90.0}}}, "values": {"surface_energy_J_per_m2": 0.92, "work_function_eV": 2.65, "tensile_surface_stress_averaged_over_directions_N_per_m": 0.4, "outer_atoms_move_out_from_slab_middle_A": {"Sm": -0.16}}, "measured": ["Measured on Sm (rhombohedral, R-3m): work function 2.7 eV."], "ground_state": {"method": "r²SCAN", "program": "our DFT code", "energy_above_hull_meV_per_atom": 15, "magnetic_order_without_4f_moments": "none"}, "notes_on_the_results": {"notes": ["The remaining notes are on the crystal's structure and ground state.", "The crystal lies 15 meV per atom above another structure of this formula, a measured one (COD 1540173) in space group P6_3/mmc."]}, "run_times": {"this_property": ["The learned potential PET-OMat, first guess at the structure, which DFT may not use (1 atom): 7 s on 4 vCPUs (AMD EPYC).", "The learned potential PET-OMat, screening and relaxations of candidate slabs, 3 runs (at most 112 atoms): from 12 s (1 face) to 28 s (7 faces) on 16 vCPUs (AMD EPYC), summing to 58 s.", "Our DFT code, r²SCAN relaxation in a fixed cell, 2 runs (100 k-points, cell with vacuum): 13 s (5 atoms, 3 steps) and 25 s (6 atoms, 5 steps) on 4 vCPUs (Intel Xeon).", "Our DFT code, r²SCAN relaxation in a fixed cell, 2 runs (cell with vacuum): 21 s (9 atoms, 80 k-points, 4 steps) and 28 s (18 atoms, 40 k-points, 7 steps) on 16 vCPUs.", "Our DFT code, r²SCAN single point, 7 runs: from 16 s (5 atoms, 225 k-points, cell with vacuum) to 68 s (9 atoms, 165 k-points, cell with vacuum) on 4 vCPUs (Intel Xeon), summing to 4.3 min.", "Our DFT code, r²SCAN single point (18 atoms, 90 k-points, cell with vacuum): 24 s on 16 vCPUs (AMD EPYC).", "Together these used 55 vCPU-minutes.", "These runs were for 4 cuts of its faces together."]}}